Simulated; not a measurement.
{"formula": "Co5Ga2As", "space_group": "Pbam", "property": "Bader charges", "method": {"name": "r²SCAN, with Bader's analysis of the density", "program": "our DFT code", "known_error": "In our tests on over 100 crystals, our DFT code's and VASP's mean charges of an element differed by 0.01 e in the median, and by about 0.3 e at most, in perchlorates, where our DFT code's match a calculation with all the electrons."}, "notes": ["Sites are numbered by element in the order of the structure's list, and are given only where an element's atoms differ by 0.05 e or more.", "A Bader charge is not an oxidation state: in a salt it's usually smaller, and in an alloy it also counts how the atoms share the space.", "Our own script averages the atoms' charges, and gives any maximum of the density on a bond between two like atoms of a non-metal or metalloid to those atoms.", "Electrons between the atoms, as in an electride, count as an atom's unless the density has a maximum there.", "The remaining notes are on the crystal's structure and ground state.", "r²SCAN puts the magnetic metals Cr, Fe and Co too low in energy beside many of their compounds, so one that has been made can seem unstable, most of all where that element is among its competing phases.", "r²SCAN can give a metal moments that are too large, or that the real one lacks, and can choose the wrong order."], "values": {"mean_charges_e": {"Co": -0.07, "Ga": 0.33, "As": -0.31}, "charges_of_unlike_sites_e": {"Co1": 0.01, "Co2": 0.0, "Co3": -0.17}, "mean_basin_volumes_Å3": {"Co": 11.2, "Ga": 11.5, "As": 13.9}}, "structure": {"cell": {"a": 4.993, "b": 9.658, "c": 3.853}, "sites": [["Co", "2a", 0, 0, 0], ["Co", "4g", 0.1073, 0.2587, 0], ["Co", "4h", 0.1664, 0.6005, 0.5], ["Ga", "4h", 0.1371, 0.8508, 0.5], ["As", "2c", 0, 0.5, 0]], "relaxed_in": "r²SCAN", "starting_structure": "a calculated one, made by putting other elements into a structure from the Materials Project or the Crystallography Open Database and relaxing it with the learned potential PET-OMat"}, "ground_state": {"method": "r²SCAN", "program": "our DFT code", "energy_above_hull_meV_per_atom": 104, "magnetic_order": "antiferromagnetic"}, "run_times": {"this_property": ["Our DFT code, r²SCAN single point with Bader charges (32 atoms, 240 k-points, spin-polarised): 2.1 min on 16 vCPUs (AMD EPYC)."]}}